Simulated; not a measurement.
{"material": "amorphous Y₀.₉Nb₀.₁O₁.₆ on GaN", "family": "amorphous insulators on GaN and silicon carbide", "design": {"channel": "GaN", "host": "Y", "guest": "Nb", "share": 0.1, "nitrogen": 0}, "what": "one cell of amorphous Y₀.₉Nb₀.₁O₁.₆", "formula": "Nb4Y34O61", "method": "Quenched from the melt with the learned potential PET-MAD, which also gave the vibrations, and relaxed with its cell in r²SCAN (our DFT code). The gap with vibrations is from one snapshot, so its difference from the gap at rest is noisy. A gap is at Γ. It passes over one filled level for every 20 anions, and up to as many empty ones that are spread over fewer than ten atoms. The optical permittivity is from r²SCAN in VASP.", "check_against_measurements": {"summary": "Barriers for holes were compared with 18 photoemission values from three groups, mostly of simple oxides on GaN. A change of insulator within one group's values was 0.63 eV off, against 1.03 eV for predicting no change, but among the metal oxides alone it was hardly better than predicting no change. Barriers for electrons failed the same check (1.6 eV off, no better than no change), and oxynitrides, the interface's own dipole and the other properties are unchecked.", "properties": {"barrier for holes": {"bar": "missed, with an error in a change of 0.63 eV, where 0.5 was allowed and predicting no change gives 1.03", "least_change_taken_as_resolved": "0.65 eV"}}, "failed": {"barrier for electrons": "an error in a change of 1.63 eV, against a bar of 0.50 and 1.60 for predicting no change"}}, "known_limit": "Against 12 measured cases on GaN and SiC, ten of this method's conduction edges were within about 0.8 eV, as often high as low. MgO's was about 3 eV too low, and that of an oxide of Al and Ti 1.5 eV too high. So a change in the barrier for electrons between insulators was no better than predicting none.", "caveats": ["By our own rule, a cell is partly crystallised if its cations' strongest Bragg peak is over half a perfect crystal's. Glassy ones have 0.15 to 0.4 of it, and some lie between.", "The hybrid's gaps of these glasses can miss those of real films by about 2 eV either way. Silica's is 9.9 eV against a measured 8.9 (Afanas'ev and Stesmans, 2000), and MgO's barriers on GaN are 2.3 eV for holes and 0.1 for electrons, against a measured 1.2 and 2.8 (Supardan and colleagues, 2019)."], "quench_ps": 13.8, "partly_crystallised": false, "density_g_cm3": 5.04, "optical_permittivity_zz": 4.0, "gap_ev": {"r2scan": 4.093, "hse06": 5.172, "dielectric_dependent_pbe0": 5.92, "dielectric_dependent_pbe0_with_vibrations": 5.315}, "cations": {"Nb": {"anions_around": 5.75, "median_bond_angstrom": 1.978}, "Y": {"anions_around": 6.294, "median_bond_angstrom": 2.289}}, "largest_force_left_ev_angstrom": 0.021, "structure_from_learned_potential": {"lattice_angstrom": [[11.31, 0.0, 0.0], [0.0, 11.31, 0.0], [0.0, 0.0, 11.31]], "sites_fractional": [["Y", 0.3605, 0.4346, 0.8507], ["Y", 0.1907, 0.5881, 0.4258], ["O", 0.7142, 0.1019, 0.9493], ["Nb", 0.8496, 0.1608, 0.0441], ["Y", 0.7165, 0.5791, 0.848], ["O", 0.8521, 0.6639, 0.475], ["Y", 0.9077, 0.6918, 0.2656], ["Y", 0.3565, 0.8114, 0.2717], ["O", 0.2275, 0.2711, 0.1564], ["O", 0.1719, 0.3726, 0.4487], ["Y", 0.1019, 0.5974, 0.7816], ["O", 0.539, 0.9267, 0.8384], ["O", 0.2283, 0.9882, 0.3205], ["Y", 0.6244, 0.2628, 0.6687], ["O", 0.1832, 0.5167, 0.237], ["O", 0.8215, 0.12, 0.7035], ["O", 0.1427, 0.0412, 0.0858], ["Y", 0.3316, 0.4347, 0.1435], ["O", 0.0221, 0.141, 0.3706], ["O", 0.6725, 0.524, 0.0332], ["Y", 0.1627, 0.3349, 0.6477], ["Y", 0.3565, 0.1162, 0.7652], ["Y", 0.8053, 0.4734, 0.4617], ["O", 0.6726, 0.7574, 0.7478], ["O", 0.6052, 0.8657, 0.4217], ["O", 0.7579, 0.7246, 0.9793], ["O", 0.1142, 0.6847, 0.6077], ["O", 0.2391, 0.7964, 0.1254], ["Y", 0.8916, 0.2962, 0.7515], ["O", 0.8635, 0.0465, 0.1559], ["Y", 0.3357, 0.0989, 0.1875], ["O", 0.8936, 0.9059, 0.864], ["Nb", 0.6219, 0.6857, 0.0996], ["O", 0.4556, 0.409, 0.0084], ["Nb", 0.4952, 0.7658, 0.8027], ["Y", 0.6025, 0.2383, 0.2718], ["Y", 0.4581, 0.555, 0.6019], ["Y", 0.7228, 0.9417, 0.2882], ["O", 0.0926, 0.7475, 0.9165], ["Y", 0.5054, 0.0202, 0.4839], ["O", 0.5844, 0.0774, 0.645], ["O", 0.8921, 0.8837, 0.3452], ["Y", 0.5463, 0.9881, 0.0306], ["Y", 0.1846, 0.0814, 0.4919], ["Y", 0.9824, 0.8017, 0.5139], ["Y", 0.0725, 0.3266, 0.2821], ["O", 0.0349, 0.1818, 0.6256], ["O", 0.0191, 0.4323, 0.7313], ["O", 0.7189, 0.6297, 0.2379], ["O", 0.9693, 0.8151, 0.1097], ["O", 0.739, 0.2747, 0.1077], ["O", 0.6323, 0.5759, 0.507], ["O", 0.5141, 0.3671, 0.5621], ["O", 0.5173, 0.7275, 0.9714], ["O", 0.3792, 0.5241, 0.4288], ["O", 0.5255, 0.1677, 0.1103], ["Y", 0.0489, 0.9602, 0.2335], ["Y", 0.1375, 0.2013, 0.981], ["O", 0.5144, 0.5768, 0.7918], ["O", 0.7003, 0.4021, 0.3165], ["Y", 0.3696, 0.3253, 0.444], ["O", 0.2404, 0.2767, 0.8311], ["O", 0.8065, 0.3103, 0.5665], ["O", 0.4806, 0.6557, 0.1973], ["O", 0.9355, 0.4655, 0.3171], ["Y", 0.8652, 0.1279, 0.5044], ["O", 0.6586, 0.8471, 0.1333], ["O", 0.2748, 0.502, 0.6833], ["O", 0.0752, 0.7285, 0.3446], ["O", 0.4641, 0.9546, 0.2099], ["O", 0.3049, 0.7468, 0.4429], ["O", 0.3663, 0.0389, 0.9802], ["O", 0.2245, 0.5207, 0.9664], ["O", 0.3274, 0.7977, 0.8113], ["O", 0.4333, 0.1577, 0.3639], ["O", 0.3445, 0.9895, 0.5881], ["O", 0.8322, 0.907, 0.5991], ["Y", 0.1314, 0.6395, 0.0924], ["Y", 0.5947, 0.2948, 0.9695], ["O", 0.4629, 0.3754, 0.2702], ["O", 0.9676, 0.2823, 0.1075], ["O", 0.4708, 0.7517, 0.6319], ["O", 0.9432, 0.5895, 0.0934], ["Y", 0.0061, 0.0235, 0.7432], ["O", 0.6987, 0.1081, 0.3878], ["Y", 0.8205, 0.449, 0.1539], ["Y", 0.6923, 0.7562, 0.5507], ["Y", 0.5548, 0.5351, 0.3317], ["Nb", 0.9174, 0.7657, 0.9507], ["O", 0.1733, 0.041, 0.83], ["O", 0.9553, 0.1699, 0.9039], ["O", 0.1006, 0.9386, 0.5893], ["O", 0.9087, 0.638, 0.8307], ["Y", 0.273, 0.8165, 0.6154], ["O", 0.7247, 0.3732, 0.8173], ["O", 0.2995, 0.2107, 0.5925], ["Y", 0.2272, 0.9023, 0.9611], ["Y", 0.7191, 0.9682, 0.7618], ["O", 0.4892, 0.2578, 0.8101]]}, "structure_after_r2scan": {"lattice_angstrom": [[11.275, 0.12, 0.162], [0.12, 11.246, -0.081], [0.162, -0.081, 11.36]], "sites_fractional": [["Y", 0.3671, 0.4303, 0.8513], ["Y", 0.1883, 0.586, 0.4289], ["O", 0.722, 0.0971, 0.9455], ["Nb", 0.8546, 0.1608, 0.0426], ["Y", 0.7152, 0.5825, 0.8556], ["O", 0.847, 0.6636, 0.4768], ["Y", 0.9059, 0.6857, 0.2748], ["Y", 0.3352, 0.8103, 0.2686], ["O", 0.2301, 0.2721, 0.1577], ["O", 0.1737, 0.3724, 0.4483], ["Y", 0.1023, 0.5988, 0.783], ["O", 0.5279, 0.9328, 0.826], ["O", 0.2387, 0.9864, 0.3231], ["Y", 0.6325, 0.2648, 0.6644], ["O", 0.1847, 0.5213, 0.2396], ["O", 0.8258, 0.1207, 0.7037], ["O", 0.1483, 0.0402, 0.0908], ["Y", 0.3342, 0.4366, 0.1429], ["O", 0.0274, 0.1446, 0.3768], ["O", 0.6737, 0.5376, 0.0417], ["Y", 0.17, 0.3348, 0.6492], ["Y", 0.3678, 0.113, 0.7649], ["Y", 0.8002, 0.4719, 0.4614], ["O", 0.672, 0.756, 0.7462], ["O", 0.6011, 0.8758, 0.414], ["O", 0.7526, 0.7395, 0.9847], ["O", 0.1115, 0.6833, 0.6116], ["O", 0.198, 0.7996, 0.144], ["Y", 0.8967, 0.2973, 0.7517], ["O", 0.8681, 0.0488, 0.1545], ["Y", 0.3405, 0.1033, 0.1833], ["O", 0.8965, 0.9058, 0.8606], ["Nb", 0.6193, 0.6954, 0.1061], ["O", 0.4611, 0.3983, 0.0081], ["Nb", 0.4948, 0.7636, 0.8003], ["Y", 0.6095, 0.2377, 0.2706], ["Y", 0.4596, 0.5497, 0.6027], ["Y", 0.7345, 0.9481, 0.2867], ["O", 0.0924, 0.7468, 0.9246], ["Y", 0.5042, 0.0272, 0.49], ["O", 0.5852, 0.0808, 0.648], ["O", 0.8977, 0.8916, 0.354], ["Y", 0.5442, 0.9763, 0.0171], ["Y", 0.1853, 0.0803, 0.4951], ["Y", 0.9769, 0.8006, 0.5202], ["Y", 0.0723, 0.3234, 0.2846], ["O", 0.0445, 0.1817, 0.633], ["O", 0.0231, 0.4335, 0.7346], ["O", 0.7114, 0.6485, 0.2443], ["O", 0.9509, 0.8145, 0.117], ["O", 0.7348, 0.2757, 0.1001], ["O", 0.6283, 0.5774, 0.5011], ["O", 0.5226, 0.3615, 0.5503], ["O", 0.5226, 0.7418, 0.9689], ["O", 0.379, 0.5216, 0.4331], ["O", 0.5371, 0.1416, 0.122], ["Y", 0.0584, 0.9445, 0.2321], ["Y", 0.1572, 0.1937, 0.9765], ["O", 0.515, 0.5769, 0.7924], ["O", 0.7015, 0.4065, 0.3117], ["Y", 0.3727, 0.3232, 0.439], ["O", 0.2448, 0.2767, 0.8234], ["O", 0.8137, 0.3116, 0.5674], ["O", 0.4713, 0.6551, 0.1927], ["O", 0.9339, 0.4696, 0.3163], ["Y", 0.8704, 0.1205, 0.5056], ["O", 0.6388, 0.8622, 0.1458], ["O", 0.2786, 0.5017, 0.6886], ["O", 0.0705, 0.7288, 0.3538], ["O", 0.3947, 0.9236, 0.1243], ["O", 0.3014, 0.7446, 0.4442], ["O", 0.3636, 0.0859, 0.9647], ["O", 0.2316, 0.5141, 0.9737], ["O", 0.326, 0.79, 0.8135], ["O", 0.4404, 0.1502, 0.3551], ["O", 0.3443, 0.9852, 0.5922], ["O", 0.8178, 0.9064, 0.5936], ["Y", 0.1244, 0.632, 0.091], ["Y", 0.5932, 0.273, 0.9641], ["O", 0.4659, 0.3736, 0.2665], ["O", 0.9618, 0.2839, 0.1141], ["O", 0.4722, 0.7485, 0.6287], ["O", 0.9399, 0.5865, 0.0961], ["Y", 0.016, 0.0259, 0.7536], ["O", 0.7064, 0.1136, 0.3904], ["Y", 0.822, 0.4455, 0.1519], ["Y", 0.6804, 0.7603, 0.5457], ["Y", 0.5507, 0.5382, 0.3285], ["Nb", 0.9161, 0.7704, 0.9553], ["O", 0.1814, 0.0298, 0.8366], ["O", 0.9658, 0.173, 0.9048], ["O", 0.0967, 0.938, 0.5903], ["O", 0.9074, 0.6378, 0.84], ["Y", 0.2713, 0.8147, 0.618], ["O", 0.7255, 0.374, 0.8215], ["O", 0.3083, 0.2083, 0.5835], ["Y", 0.2467, 0.9035, 0.9784], ["Y", 0.7221, 0.9688, 0.7594], ["O", 0.493, 0.2647, 0.8015]]}, "run_times": ["r²SCAN and HSE06 on the channel's crystal in our DFT code (4 atoms): 11 s on 16 vCPUs (Intel Xeon).", "melt, quench and vibrations of the glass with PET-MAD, 6 runs (99 atoms): 1,892 to 1,961 s each on 4 vCPUs (AMD EPYC).", "r²SCAN relaxation of the glass in our DFT code, 6 runs (99 atoms): 139 to 394 s each on 16 vCPUs (AMD EPYC).", "levels of the glass in our DFT code, once with HSE06 and twice with dielectric-dependent PBE0, 6 runs (99 atoms): 186 to 513 s each on 16 vCPUs (AMD EPYC).", "melt and quench of the insulator on the channel with PET-MAD, 10 runs (281 atoms): 784 to 1,412 s each on 16 vCPUs (AMD EPYC, Intel Xeon).", "r²SCAN relaxation of the stack in our DFT code, 10 runs (371 atoms): 398 to 1,115 s each on 16 vCPUs (AMD EPYC, Intel Xeon)."]}